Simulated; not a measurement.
{"formula": "C10H22CoN4O16P4", "space_group": "P-1", "property": "magnetic ground state among collinear orders", "method": {"name": "r²SCAN+U+rVV10 (U = 2.3 eV on Co)", "program": "dft", "known_error": "On oxides and halides with a U in our tests, it told rightly whether a magnet has a net moment or is an antiferromagnet in 158 of 184, missed measured ordered moments by 0.3 μB on average, and gave an order to 10 of 11 that really have none. Its competing phases and elements may have used any of our builds. Put on one zero, their energies agreed within 0.13 meV per atom in nine of ten, but about one magnetic run in fifty ended in another state."}, "notes": ["The moments are spins alone, and a site's is that within a sphere whose radius is about 0.4 of its atom's shortest bond.", "In our tests on oxides, the gap in r²SCAN with a U missed measured ones by 0.5 eV on average, and was about as often too wide as too narrow."], "caution": "Some of these results are doubtful; see the notes after them.", "values": {"magnetic_order": "ferromagnetic", "kind_of_order_is_decided_in_this_method": false, "net_moment_μB_per_formula_unit": 3.0, "magnetisation_T": 0.068, "site_moments_μB": {"Co": 2.64}}, "structure": {"cell": {"a": 7.212, "b": 8.509, "c": 9.506, "alpha": 105.54, "beta": 109.97, "gamma": 97.39}, "sites": [["N", "2i", 0.1518, 0.9159, 0.411], ["N", "2i", 0.2478, 0.8458, 0.6217], ["H", "2i", 0.008, 0.626, 0.5419], ["H", "2i", 0.0167, 0.6818, 0.9828], ["H", "2i", 0.1104, 0.2904, 0.7334], ["H", "2i", 0.1502, 0.9848, 0.3352], ["H", "2i", 0.2491, 0.7642, 0.0344], ["H", "2i", 0.2665, 0.8195, 0.834], ["H", "2i", 0.3206, 0.5399, 0.3856], ["H", "2i", 0.3515, 0.5344, 0.0339], ["H", "2i", 0.3907, 0.4542, 0.6428], ["H", "2i", 0.416, 0.071, 0.6162], ["H", "2i", 0.4762, 0.9618, 0.8447], ["Co", "1a", 0, 0, 0], ["C", "2i", 0.0147, 0.7706, 0.3795], ["C", "2i", 0.074, 0.7269, 0.5128], ["C", "2i", 0.2917, 0.9601, 0.5579], ["C", "2i", 0.3701, 0.8394, 0.7763], ["C", "2i", 0.4845, 0.6992, 0.7707], ["P", "2i", 0.3424, 0.2829, 0.333], ["P", "2i", 0.3748, 0.2738, 0.0169], ["O", "2i", 0.1161, 0.788, 0.0242], ["O", "2i", 0.186, 0.1172, 0.2409], ["O", "2i", 0.2185, 0.1091, 0.9383], ["O", "2i", 0.2269, 0.4272, 0.3182], ["O", "2i", 0.2635, 0.4214, 0.0161], ["O", "2i", 0.3381, 0.5415, 0.6971], ["O", "2i", 0.4664, 0.3079, 0.505], ["O", "2i", 0.4698, 0.7078, 0.0558]], "relaxed_in": "r²SCAN+U+rVV10 (U = 2.3 eV on Co)", "starting_structure": "a measured one from the Crystallography Open Database"}, "ground_state": {"method": "r²SCAN+U+rVV10", "program": "dft", "energy_above_hull_meV_per_atom": 194}, "notes_on_the_results": {"notes": ["The magnetic order is undecided, since the lowest states are too close to rank with confidence. One of them has opposed spins and no net moment, and the values are for another. The spins lie 7.2 Å or more apart and hardly couple, so they would be paramagnetic at all but the lowest temperatures.", "This is the lowest state found from nine collinear starts. With the full k-points, and relaxed only where that promised a gain, the best other state, in which the share of Co–Co pairs that are opposed is all at 7.21 Å, none at 8.51 Å and all at 9.51 Å, lies within 0.1 meV per Co of it.", "The electrons with a U may settle in several states, and this is the lowest that a search found in this cell."]}}